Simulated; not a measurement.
{"formula": "BaZnO2", "space_group": "Cmcm", "property": "infrared spectrum", "method": {"name": "r²SCAN, from the harmonic vibrations at Γ and the Born charges", "program": "dft", "known_error": "In our tests of r²SCAN on 200 measured infrared and Raman lines of 41 crystals, half of the frequencies were within 1.6% and nine in ten within 7%, soft ones worst, but no intensity was compared with a measurement."}, "notes": ["By symmetry, the optical modes are 3Ag + 3B1g + 3B3g, seen in Raman spectra alone; 4B1u + 4B2u + 3B3u, seen in infrared spectra alone; and Au, seen in neither.", "Only a few kinds of bond are examined in naming a mode's motion, so it may also stretch others.", "The lines are at their harmonic, transverse frequencies. Stability away from Γ wasn't calculated. Intensities are areas, averaged over directions and for a mole of the formula as it's written. A relative one has the largest as 100, and is null where symmetry forbids the line. Brackets give the direction of the field that is absorbed. Only the main shares of the kinetic energy are given.", "The remaining notes are on the crystal's structure and ground state.", "The gap in r²SCAN is typically 20 to 30% too narrow, by our tests."], "caution": "The crystal's structure or ground state is in some doubt; see the notes after the results.", "structure": {"cell": {"a": 3.478, "b": 11.986, "c": 5.945}, "sites": [["Ba", "4c", 0, 0.3728, 0.25], ["Zn", "4c", 0, 0.1073, 0.25], ["O", "4a", 0, 0, 0], ["O", "4c", 0, 0.691, 0.25]], "relaxed_in": "r²SCAN", "starting_structure": "a calculated one from the Alexandria database"}, "values": {"infrared_active_lines": 11, "strongest_line_cm-1": 285, "its_intensity_km_per_mol": 589, "total_intensity_km_per_mol": 2391, "highest_polar_longitudinal_frequency_cm-1": 661, "lines": [{"frequency_cm-1": 83, "symmetry": "B1g", "relative_intensity": null, "raman_active": true, "kinetic_energy": "Ba 99%"}, {"frequency_cm-1": 85, "symmetry": "B3g", "relative_intensity": null, "raman_active": true, "kinetic_energy": "Ba 90%"}, {"frequency_cm-1": 86, "symmetry": "B1u (∥ c)", "relative_intensity": 16, "raman_active": false, "kinetic_energy": "O 59%, Ba 25%, Zn 16%"}, {"frequency_cm-1": 102, "symmetry": "Ag", "relative_intensity": null, "raman_active": true, "kinetic_energy": "Ba 83%, Zn 16%"}, {"frequency_cm-1": 114, "symmetry": "B3u (∥ a)", "relative_intensity": 3, "raman_active": false, "kinetic_energy": "Zn 55%, Ba 38%"}, {"frequency_cm-1": 114, "symmetry": "B1g", "relative_intensity": null, "raman_active": true, "kinetic_energy": "Zn 89%"}, {"frequency_cm-1": 160, "symmetry": "B2u (∥ b)", "relative_intensity": 23, "raman_active": false, "kinetic_energy": "Ba 41%, Zn 40%, O 19%"}, {"frequency_cm-1": 178, "symmetry": "B1u (∥ c)", "relative_intensity": 0, "raman_active": false, "kinetic_energy": "O 49%, Zn 35%, Ba 16%"}, {"frequency_cm-1": 191, "symmetry": "B3g", "relative_intensity": null, "raman_active": true, "kinetic_energy": "Zn 55%, O 44%"}, {"frequency_cm-1": 202, "symmetry": "Au", "relative_intensity": null, "raman_active": false, "kinetic_energy": "O 100%"}, {"frequency_cm-1": 216, "symmetry": "B3u (∥ a)", "relative_intensity": 77, "raman_active": false, "kinetic_energy": "O 90%"}, {"frequency_cm-1": 227, "symmetry": "B1u (∥ c)", "relative_intensity": 66, "raman_active": false, "kinetic_energy": "O 85%"}, {"frequency_cm-1": 234, "symmetry": "Ag", "relative_intensity": null, "raman_active": true, "kinetic_energy": "Zn 71%, Ba 15%"}, {"frequency_cm-1": 278, "symmetry": "B3g", "relative_intensity": null, "raman_active": true, "kinetic_energy": "O 53%, Zn 38%"}, {"frequency_cm-1": 285, "symmetry": "B2u (∥ b)", "relative_intensity": 100, "raman_active": false, "kinetic_energy": "O 72%, Zn 28%"}, {"frequency_cm-1": 368, "symmetry": "Ag", "relative_intensity": null, "raman_active": true, "kinetic_energy": "O 86%", "motion": "stretches Zn–O"}, {"frequency_cm-1": 395, "symmetry": "B3u (∥ a)", "relative_intensity": 68, "raman_active": false, "kinetic_energy": "O 89%", "motion": "stretches Zn–O"}, {"frequency_cm-1": 401, "symmetry": "B1g", "relative_intensity": null, "raman_active": true, "kinetic_energy": "O 90%", "motion": "stretches Zn–O"}, {"frequency_cm-1": 406, "symmetry": "B2u (∥ b)", "relative_intensity": 0, "raman_active": false, "kinetic_energy": "O 99%"}, {"frequency_cm-1": 514, "symmetry": "B1u (∥ c)", "relative_intensity": 40, "raman_active": false, "kinetic_energy": "O 93%", "motion": "stretches Zn–O"}, {"frequency_cm-1": 645, "symmetry": "B2u (∥ b)", "relative_intensity": 12, "raman_active": false, "kinetic_energy": "O 96%", "motion": "stretches Zn–O"}]}, "ground_state": {"method": "r²SCAN", "program": "dft", "energy_above_hull_meV_per_atom": 6, "magnetic_order": "none"}, "notes_on_the_results": {"notes": ["The Born charges, as means over directions and each element's atoms, are 2.71 for Ba, 1.98 for Zn and −2.35 for O. A line's dipole needn't follow from the mean Born charges, since their principal values run from −2.84 to −1.79 for O.", "The remaining notes are on the crystal's structure and ground state.", "The crystal lies 6 meV per atom above another structure of this formula, a measured one (COD 1540010) in space group P3_121."]}, "run_times": {"this_property": ["r²SCAN DFPT Γ-point phonons, permittivity and Born charges with their ground state (8 atoms, 144 k-points, further k-points of its own for the field's response): 25 s on 16 vCPUs (AMD EPYC)."]}}